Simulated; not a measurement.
{"formula": "MgZn3Se4", "space_group": "P-43m", "property": "a dopant's or impurity's charge states, levels and formation energy", "of": {"defect": "Pt on Zn's site"}, "series": ["Guests on Zn's site in MgZn3Se4 (P-43m)", "Pt on Zn's site in different crystals"], "results": {"r²SCAN": {"method": {"name": "r²SCAN supercell at one k-point, searched from several starting structures in PBEsol, corrected for its size, and set against HSE06's band edges, with the energies of the states that are stable or nearly so from a larger supercell of 96 atoms", "program": "VASP 6.6.1 for the supercells and the alignment of the band edges, and our DFT code for the host's permittivities, gap in HSE06 and competing phases, with our own scripts for the search, the relaxations and the size correction", "known_error": "As it's run here, against 33 measured levels of 4d and 5d metals on a site (21 in Si or Ge), this method was 0.18 eV off on average, or 14% of the gap (35% at worst), and mostly too high, where guessing mid-gap is 26% off. Any that it didn't find in the gap (5) count as at its edge. That passed our mark. The tests of the method as it's run here weren't blind: the calculation, and our rules for which values count, were refined after results on those cases had been seen, though nothing was fitted to them. Formation energies were checked only for 8 interstitial 3d metals in Si, and were 0.43 eV (16%) from measured ones on average, and mostly too low.", "formation_energies": "They are VASP's, all raised by 0.01 eV, which is our DFT code's difference from it on single points at a charge of 0, each with its own elements. That is because VASP's PAW files here are lighter."}, "values": {"host_band_gap_in_HSE06_eV": 2.64, "stable_charges": [1, 0, -1, -2], "transition_levels": [{"charges": "+1/0", "above_valence_band_eV": 0.82, "below_conduction_band_eV": 1.82}, {"charges": "0/-1", "above_valence_band_eV": 1.65, "below_conduction_band_eV": 0.99}, {"charges": "-1/-2", "above_valence_band_eV": 2.35, "below_conduction_band_eV": 0.29}], "formation_energy_with_fermi_level_at_valence_band_top_eV": {"+3": 1.79, "+2": 1.28, "+1": 1.27, "0": 2.09, "-1": 3.75, "-2": 6.1}, "formation_energy_with_fermi_level_in_mid_gap_eV": 2.09, "growth_for_these_energies": {"favours_the_defect": "most", "chemical_potentials_from_elements_at_0_K_eV": {"Pt": -0.21, "Zn": -1.12}, "in_equilibrium_with": ["the phases into which the crystal would decompose, in its place", "solid Pt₅Se₄ from the Materials Project", "solid PtSe₂ from the Materials Project", "solid ZnSe from the Materials Project"]}, "unpaired_electrons": {"+1": null, "0": 2, "-1": 1, "-2": 0}}, "bader_charges": {"method": "Bader's partition of r²SCAN's density in our DFT code, on VASP's structures and spins, in units of e. They are usually much smaller than formal charges.", "by_the_cell's_charge": {"+1": {"guest": 0.19, "atom_that_it_replaces": 0.84, "nearest_neighbours": [{"element": "Se", "count": 4, "mean_charge": -0.77, "in_the_perfect_crystal": -1.04}]}, "0": {"guest": 0.09, "atom_that_it_replaces": 0.84, "nearest_neighbours": [{"element": "Se", "count": 4, "mean_charge": -0.86, "in_the_perfect_crystal": -1.04}]}, "−1": {"guest": -0.19, "atom_that_it_replaces": 0.84, "nearest_neighbours": [{"element": "Se", "count": 3, "mean_charge": -0.89, "in_the_perfect_crystal": -1.04}]}, "−2": {"guest": -0.5, "atom_that_it_replaces": 0.84, "nearest_neighbours": [{"element": "Mg", "count": 1, "mean_charge": 1.65, "in_the_perfect_crystal": 1.64}, {"element": "Zn", "count": 1, "mean_charge": 0.81, "in_the_perfect_crystal": 0.84}, {"element": "Se", "count": 2, "mean_charge": -0.9, "in_the_perfect_crystal": -1.04}]}}}, "second_code": {"method": "Our DFT code repeated the stable states in r²SCAN as single points on VASP's structures and spins, with its own PAW files and its own energies of the elements. It then searched each for a lower electronic state, with the spin free and the atoms held. The structures, the band edges, any change in a larger supercell and any hydrogen-like estimate are taken from the first calculation, so those aren't checked.", "levels_above_valence_band": {"(+1/0)": {"VASP_eV": 0.82, "dft_eV": 0.82, "difference_as_percent_of_the_gap": 0.0}, "(0/−1)": {"VASP_eV": 1.65, "dft_eV": 1.65, "difference_as_percent_of_the_gap": -0.2}, "(−1/−2)": {"VASP_eV": 2.35, "dft_eV": 2.35, "difference_as_percent_of_the_gap": -0.1}}, "formation_energy_from_the_elements_in_mid_gap": {"VASP_eV": 3.0, "dft_eV": 3.01, "difference_as_percent": 0.2}, "search_by_charge": {"+1": "It found no state more than 0.05 eV lower.", "0": "It found no state more than 0.05 eV lower.", "−1": "It found no state more than 0.05 eV lower.", "−2": "It found no state more than 0.05 eV lower."}}, "g0w0": {"method": "Our DFT code ran G₀W₀ from r²SCAN, without spin–orbit coupling, on the host's own cell, with a k-mesh of 3×3×3, and on the defect's closed shells, with the supercell's 48 sites and one k-point. A closed shell's quasiparticle gives the level with the atoms held, and our own code corrects that for the cell's size, taking its charge as a point. VASP's energy of the relaxation that follows is added where an electron leaves, and subtracted where one arrives. A level that takes several electrons at once is the mean of its steps. These levels weren't converged in the cell's size or checked against measurements, and a d or f level can depend strongly on the functional from which G₀W₀ starts.", "host's_gap_eV": 3.07, "levels": {"(−1/−2)": {"r²SCAN's_level_as_percent_of_HSE06's_gap": 89, "G₀W₀'s_level_above_its_valence_band_eV": 2.57, "as_percent_of_its_gap": 84, "steps": [{"from_charge": -2, "to_charge": -1, "G₀W₀'s_level_with_the_atoms_held_eV": 1.78, "r²SCAN's_relaxation_energy_eV": 0.74, "change_in_a_larger_supercell_eV": 0.05}]}}}}, "HSE06": {"method": {"name": "HSE06 supercell at one k-point, with the atoms relaxed from where r²SCAN left them after a search in PBEsol, and corrected for its size, with r²SCAN's changes of energy in a larger supercell of 96 atoms", "program": "Our DFT code, after the semilocal runs in VASP 6.6.1, with our own scripts for the search, the relaxations and the size correction", "known_error": "As it's run here, against 33 measured levels of 4d and 5d metals on a site (21 in Si or Ge), this method was 0.12 eV off on average, or 10% of the gap (32% at worst), and mostly too high, where guessing mid-gap is 26% off. Any that it didn't find in the gap (6) count as at its edge. That passed our mark. The tests of the method as it's run here weren't blind: the calculation, and our rules for which values count, were refined after results on those cases had been seen, though nothing was fitted to them."}, "values": {"host_band_gap_eV": 2.64, "stable_charges": [1, 0, -1, -2], "transition_levels": [{"charges": "+1/0", "above_valence_band_eV": 0.69, "below_conduction_band_eV": 1.95}, {"charges": "0/-1", "above_valence_band_eV": 1.62, "below_conduction_band_eV": 1.02}, {"charges": "-1/-2", "above_valence_band_eV": 2.46, "below_conduction_band_eV": 0.18}], "capture_of_a_carrier": {"charge_before": -1, "captures": "hole", "zero_phonon_line_eV": 1.62, "relaxation_energy_eV": 0.77, "mean_phonon_energy_meV": 16, "huang_rhys_factor": 48.1, "classical_barrier_to_nonradiative_capture_eV": 0.23, "emission_peak_if_radiative_eV": 0.85, "emission_width_at_300_K_eV": 0.48}}}, "DD-RSH-CAM": {"method": {"name": "DD-RSH-CAM supercell at one k-point, with the atoms relaxed from where r²SCAN left them after a search in PBEsol, and also from where the other hybrid did, and corrected for its size, with r²SCAN's changes of energy in a larger supercell of 96 atoms", "program": "Our DFT code, after the semilocal runs in VASP 6.6.1, with our own scripts for the search, the relaxations and the size correction", "known_error": "As it's run here, against 31 measured levels of 4d and 5d metals on a site (21 in Si or Ge), this method was 0.17 eV off on average, or 13% of the gap (32% at worst), and mostly too high, where guessing mid-gap is 25% off. Any that it didn't find in the gap (6) count as at its edge. That passed our mark. It gave no value for 2 more. The tests of the method as it's run here weren't blind: the calculation, and our rules for which values count, were refined after results on those cases had been seen, though nothing was fitted to them."}, "values": {"host_band_gap_eV": 3.37, "stable_charges": [1, 0, -1, -2], "transition_levels": [{"charges": "+1/0", "above_valence_band_eV": 0.95, "below_conduction_band_eV": 2.42}, {"charges": "0/-1", "above_valence_band_eV": 2.01, "below_conduction_band_eV": 1.36}, {"charges": "-1/-2", "above_valence_band_eV": 2.98, "below_conduction_band_eV": 0.39}]}}}, "formation_energy_from_the_elements_in_mid_gap": {"about": "The guest comes from its element at 0 K, and any atom that it replaces returns to its own, so no compound limits their chemical potentials. The Fermi level is in the middle of HSE06's gap, and each method has its own lowest charge there. The elements have r²SCAN's structures and magnetic orders in each method, but for weak moments and moves worth under 0.05 eV, and any change that r²SCAN found in a larger supercell is added in each. Unless it's noted otherwise, the r²SCAN and rev-vdW-DF2 values are VASP's, shifted by our DFT code's difference from it on single points in r²SCAN. The HSE06 value comes from the same code and supercells as its levels, with no dispersion forces. The rev-vdW-DF2 value comes from single points in VASP on r²SCAN's structures and spins, at each charge within 0.5 eV of the lowest in r²SCAN. HSE06's and rev-vdW-DF2's formation energies haven't been checked against measurements. HSE06's value rests on elemental Pt, and a hybrid is poorly suited to a metal with partly filled d bands.", "r²SCAN": {"program": "VASP, shifted towards our DFT code", "charge": 0, "energy_eV": 3.01}, "HSE06": {"program": "our DFT code", "charge": 0, "energy_eV": 2.84, "by_charge_with_fermi_level_at_valence_band_top_eV": {"+1": 2.15, "0": 2.84, "−1": 4.46, "−2": 6.92}}, "rev-vdW-DF2": {"program": "VASP, shifted towards our DFT code", "charge": 0, "energy_eV": 3.0}, "agreement": {"on_the_sign": "they agree", "spread_eV": 0.17, "spread_as_percent_of_the_mean_size": 6}}, "explaining_quantities": {"about": "These are for the first supercell, and the charges that came out stable, except those whose energy is only an estimate. Each functional relaxes from the last one's structure, and stops once it's predicted to gain under 8 meV more (16 in r²SCAN, after its first step), so distances may be a few hundredths of an Å off its own minimum, or still the last one's. One k-point can split bonds that should be equal, by as much as 6% for a soft centre in a narrow gap, and so a splitting of that size doesn't show a real distortion. A guest's move off its site may be false too. Orbitals are Kohn–Sham ones at the supercell's one k-point, which misses the band edges, and count from that functional's own valence-band top with no correction for the cell's charge, so they aren't transition levels. The nearest atoms needn't all be bonded.", "host_band_edges_on_r²SCAN's_structure_with_the_mean_potentials_aligned": {"r²SCAN": {"valence_band_top_eV": 0.0, "conduction_band_bottom_eV": 2.12}, "HSE06": {"valence_band_top_eV": -0.35, "conduction_band_bottom_eV": 2.29}}, "host_static_permittivity_in_r²SCAN_principal_values": [8.8, 8.8, 8.8], "r²SCAN": {"moments_and_shares": "within VASP's atomic spheres", "nearest_atoms_of_the_replaced_atom_Å": {"Se": [2.46, 2.46, 2.47, 2.47]}, "by_charge": {"+1": {"is_settled": false, "nearest_atoms_Å": {"Se": [2.49, 2.49, 2.5, 2.5]}, "guest_off_its_site_Å": 0.01, "largest_move_of_a_host_atom_Å": 0.08, "the_cell's_moment_μB": 3, "moment_on_the_guest_μB": 1.19, "highest_filled_orbital": {"eV": -0.08, "percent_on_the_guest": 34}, "lowest_empty_orbital": {"eV": 0.54, "percent_on_the_guest": 52}}, "0": {"nearest_atoms_Å": {"Se": [2.49, 2.49, 2.56, 2.56]}, "guest_off_its_site_Å": 0.27, "largest_move_of_a_host_atom_Å": 0.22, "the_cell's_moment_μB": 2, "moment_on_the_guest_μB": 0.95, "highest_filled_orbital": {"eV": 0.44, "percent_on_the_guest": 53}, "lowest_empty_orbital": {"eV": 1.2, "percent_on_the_guest": 62}}, "-1": {"nearest_atoms_Å": {"Se": [2.44, 2.45, 2.56, 3.03], "Mg": [3.03]}, "guest_off_its_site_Å": 0.76, "largest_move_of_a_host_atom_Å": 0.39, "the_cell's_moment_μB": 1, "moment_on_the_guest_μB": 0.53, "highest_filled_orbital": {"eV": 0.91, "percent_on_the_guest": 54}, "lowest_empty_orbital": {"eV": 1.75, "percent_on_the_guest": 65}}, "-2": {"nearest_atoms_Å": {"Se": [2.43, 2.47, 3.02], "Zn": [2.56], "Mg": [2.83]}, "guest_off_its_site_Å": 1.06, "largest_move_of_a_host_atom_Å": 0.79, "the_cell's_moment_μB": 0, "highest_filled_orbital": {"eV": 1.03, "percent_on_the_guest": 55}, "lowest_empty_orbital": {"eV": 3.53, "percent_on_the_guest": 12}}}}, "HSE06": {"moments_and_shares": "Hirshfeld's and Voronoi's, in our DFT code", "nearest_atoms_of_the_replaced_atom_Å": {"Se": [2.46, 2.46, 2.47, 2.47]}, "by_charge": {"+1": {"nearest_atoms_Å": {"Se": [2.47, 2.47, 2.48, 2.48]}, "guest_off_its_site_Å": 0.01, "largest_move_of_a_host_atom_Å": 0.07, "the_cell's_moment_μB": 3, "moment_on_the_guest_μB": 1.31, "highest_filled_orbital": {"eV": -0.16, "percent_on_the_guest": 22}, "lowest_empty_orbital": {"eV": 1.12, "percent_on_the_guest": 42}}, "0": {"nearest_atoms_Å": {"Se": [2.46, 2.46, 2.52, 2.52]}, "guest_off_its_site_Å": 0.27, "largest_move_of_a_host_atom_Å": 0.19, "the_cell's_moment_μB": 2, "moment_on_the_guest_μB": 1.04, "highest_filled_orbital": {"eV": 0.4, "percent_on_the_guest": 30}, "lowest_empty_orbital": {"eV": 1.88, "percent_on_the_guest": 49}}, "-1": {"nearest_atoms_Å": {"Se": [2.41, 2.42, 2.53, 3.02]}, "guest_off_its_site_Å": 0.76, "largest_move_of_a_host_atom_Å": 0.36, "the_cell's_moment_μB": 1, "moment_on_the_guest_μB": 0.58, "highest_filled_orbital": {"eV": 0.91, "percent_on_the_guest": 37}, "lowest_empty_orbital": {"eV": 2.55, "percent_on_the_guest": 51}}, "-2": {"nearest_atoms_Å": {"Se": [2.41, 2.45, 3.01], "Zn": [2.56], "Mg": [2.84]}, "guest_off_its_site_Å": 1.07, "largest_move_of_a_host_atom_Å": 0.79, "the_cell's_moment_μB": 0, "highest_filled_orbital": {"eV": 1.05, "percent_on_the_guest": 38}, "lowest_empty_orbital": {"eV": 4.08, "percent_on_the_guest": 8}}}}, "DD-RSH-CAM": {"moments_and_shares": "Hirshfeld's and Voronoi's, in our DFT code", "nearest_atoms_of_the_replaced_atom_Å": {"Se": [2.47, 2.47, 2.47, 2.47]}, "by_charge": {"+1": {"nearest_atoms_Å": {"Se": [2.47, 2.47, 2.47, 2.47]}, "guest_off_its_site_Å": 0.01, "largest_move_of_a_host_atom_Å": 0.07, "the_cell's_moment_μB": 3, "moment_on_the_guest_μB": 1.37, "highest_filled_orbital": {"eV": -0.25, "percent_on_the_guest": 17}, "lowest_empty_orbital": {"eV": 1.76, "percent_on_the_guest": 43}}, "0": {"nearest_atoms_Å": {"Se": [2.46, 2.46, 2.51, 2.51]}, "guest_off_its_site_Å": 0.27, "largest_move_of_a_host_atom_Å": 0.19, "the_cell's_moment_μB": 2, "moment_on_the_guest_μB": 1.12, "highest_filled_orbital": {"eV": 0.32, "percent_on_the_guest": 25}, "lowest_empty_orbital": {"eV": 2.64, "percent_on_the_guest": 51}}, "-1": {"nearest_atoms_Å": {"Se": [2.42, 2.43, 2.53, 3.02]}, "guest_off_its_site_Å": 0.76, "largest_move_of_a_host_atom_Å": 0.37, "the_cell's_moment_μB": 1, "moment_on_the_guest_μB": 0.63, "highest_filled_orbital": {"eV": 0.91, "percent_on_the_guest": 33}, "lowest_empty_orbital": {"eV": 3.41, "percent_on_the_guest": 52}}, "-2": {"nearest_atoms_Å": {"Se": [2.4, 2.44], "Zn": [2.57], "Mg": [2.83]}, "guest_off_its_site_Å": 1.09, "largest_move_of_a_host_atom_Å": 0.75, "the_cell's_moment_μB": 0, "highest_filled_orbital": {"eV": 1.17, "percent_on_the_guest": 36}, "lowest_empty_orbital": {"eV": 4.76, "percent_on_the_guest": 8}}}}}, "structure": {"host": {"relaxed_in": "r²SCAN", "relaxed_by": "our DFT code", "cell": {"a": 5.738}, "sites": [["Mg", "1a", 0, 0, 0], ["Zn", "3c", 0, 0.5, 0.5], ["Se", "4e", 0.2562, 0.2562, 0.2562]], "starting_structure": "an ordered model of a disordered alloy, made by putting other elements into a structure from the Materials Project or the Crystallography Open Database and relaxing it with the learned potential PET-OMat"}, "defect_in_r²SCAN": {"supercell_vectors_Å": [[-5.738, -5.738, 5.738], [-5.738, 5.738, 5.738], [-5.738, 0.0, -11.475]], "the_16_nearest_atoms_from_the_guest_by_charge_Å": {"+1, not settled": [["Se", 1.52, 1.4, 1.4], ["Se", -1.51, 1.4, -1.41], ["Se", 1.51, -1.4, -1.41], ["Se", -1.51, -1.41, 1.41], ["Mg", 0.04, -2.87, 2.86], ["Mg", -0.04, -2.87, -2.87], ["Mg", -0.01, 2.87, 2.88], ["Mg", 0.01, 2.87, -2.88], ["Zn", -2.91, 0.03, 2.89], ["Zn", -2.9, -2.9, -0.05], ["Zn", 2.91, -2.9, 0.04], ["Zn", -2.91, 2.9, 0.03], ["Zn", 2.92, -0.05, 2.89], ["Zn", 2.92, 2.9, -0.05], ["Zn", 2.91, 0.04, -2.9], ["Zn", -2.91, -0.05, -2.9]], "0": [["Se", 1.65, -1.11, -1.49], ["Se", -1.65, -1.09, 1.51], ["Se", -1.49, 1.61, -1.32], ["Se", 1.47, 1.61, 1.35], ["Mg", -0.02, -2.52, -2.8], ["Mg", 0.01, -2.52, 2.83], ["Zn", -2.94, -2.58, 0.02], ["Zn", 2.94, -2.59, 0.0], ["Zn", -2.89, 0.28, -2.84], ["Zn", 2.88, 0.27, 2.87], ["Mg", -0.03, 3.09, -2.8], ["Zn", 2.98, 0.33, -2.93], ["Mg", 0.01, 3.09, 2.83], ["Zn", -3.0, 0.32, 2.95], ["Zn", 2.88, 3.11, -0.01], ["Zn", -2.89, 3.12, 0.04]], "-1": [["Se", 1.94, 0.76, 1.26], ["Se", -1.54, 0.75, -1.76], ["Se", -1.31, -1.94, 1.05], ["Mg", 0.02, 1.98, 2.29], ["Se", 1.58, -1.99, -1.66], ["Zn", -2.82, 2.21, -0.3], ["Mg", 0.08, 2.14, -3.13], ["Zn", 3.09, 2.19, -0.36], ["Zn", -2.78, -0.71, 2.56], ["Se", -1.38, 3.69, 1.05], ["Zn", 3.19, -0.77, 2.65], ["Mg", 0.15, -3.47, 2.46], ["Se", -1.36, 0.7, 4.0], ["Se", 1.57, 3.62, -1.69], ["Zn", -2.81, -0.72, -3.22], ["Zn", 2.99, -0.72, -3.13]], "-2": [["Se", 1.73, 0.45, 1.64], ["Se", -1.79, 0.45, -1.64], ["Zn", 2.05, 1.43, -0.56], ["Mg", -0.34, 1.63, 2.29], ["Se", -1.63, -2.28, 1.12], ["Se", 1.21, -2.34, -1.53], ["Mg", -0.31, 1.89, -3.06], ["Zn", -3.15, 1.87, -0.23], ["Se", -1.76, 3.38, 1.14], ["Se", 1.17, 3.42, -1.68], ["Zn", 2.62, -1.08, -3.02], ["Zn", -3.05, -1.04, 2.61], ["Zn", 2.81, -1.27, 2.85], ["Se", 4.02, 0.39, -1.64], ["Se", -1.68, 0.38, 4.09], ["Zn", -3.1, -1.06, -3.04]]}}}, "notes": {"on all the methods": ["Charges from +4 to −2 were calculated, in a supercell of 48 atoms whose images lie 9.9 Å apart. There, at one mean-value k-point, away from Γ, VASP relaxed 59 defect structures with PBEsol, and then, with r²SCAN, the best at each charge that the defect held. A relaxation stops, often at its first step in the second functional, once it is predicted to gain under 4 meV more in the first or 8 meV in the second (16 after its first step), and that gain is counted. One that runs out of steps may have up to 50 meV left. The size correction (after Kumagai and Oba) uses a static permittivity of 8.8. Of the structures in PBEsol, 28 began from random distortions, at charges of +2, +1, 0, −1 and −2. Where PBEsol left other forms near the best there, the lowest few were relaxed in r²SCAN too. Last, six in PBEsol began from the best structure of a nearby charge. That stage, with its finds carried to nearby charges, lowered the first supercell's own state by 0.28 eV at −2. Since the first supercell's size can decide between close structures, three more of them, at charges of 0 and −2, were relaxed in r²SCAN in a larger one too. No clearly lower state came of that.", "Only the nearest neighbours are listed, so longer bonds may be left out.", "Every value leaves out spin–orbit coupling, which in r²SCAN narrows the host's gap by 0.12 eV (6%). It is strong in the 5d shell of Pt, so any level or spin that involves that shell is less sure.", "The host was relaxed with its symmetry kept. On a coarser k-mesh that both codes took, VASP's gap with the supercell's PAW files differs from our DFT code's in HSE06 by −0.017 eV (−0.7%), and in DD-RSH-CAM by −0.040 eV (−1.2%).", "DD-RSH-CAM's share of exact exchange comes from the electronic permittivity in r²SCAN, and wasn't made self-consistent. Fitted to the screening in the random-phase approximation on r²SCAN's bands, its inverse range is 1.21 Å⁻¹.", "The search can still miss a lower structure. In 91 settled defects of a random sample, twelve further random starting structures at each charge that they held lowered the least energy at some Fermi level by over 0.1 eV in 11, in r²SCAN's first supercell. The median of those falls was 0.4 eV (17% of the gap), and the largest 1.9 eV. Counting unstable charges too, 27 of 424 states fell by over 0.1 eV. This record's values include no such further random structures.", "At a charge of −2, the stage with random starts replaced the search's earlier state, for a gain of under 0.5 eV. That earlier state may not have gone on to any larger supercell or hybrid, where it could be the lower. ", "To scale any error here, 0.1 eV is 3.8% of this crystal's gap in HSE06. The tests and other runs of ours that the methods' notes cite mostly used earlier builds of the programs."], "on r²SCAN": ["Aligned by the mean electrostatic potential, HSE06's valence-band top lies 0.35 eV below r²SCAN's, and its conduction-band bottom 0.17 eV above r²SCAN's, whose gap is 2.12 eV with the supercell's settings. Unless it is said below, a deep level stays put while those edges move, so its depth changes by that edge's shift.", "With r²SCAN, VASP also relaxed the states that are stable or nearly so in a larger supercell, of 96 atoms whose images lie 14.1 Å apart, and corrected them likewise. That changed their energies by −0.15 eV at +2, −0.08 eV at +1, +0.03 eV at 0, −0.05 eV at −1 and 0.00 eV at −2. The results include those changes, while the structures and the relaxation that follows a capture are the first cell's. Any other charge takes the change of the nearest one that was repeated. Counting from the valence-band top, the first cell alone gave (+1/0) at 0.71 eV; (0/−1) at 1.73 eV; (−1/−2) at 2.30 eV. A still larger cell might move (+1/0) by up to as much again, either way.", "At a charge of +1, with three unpaired electrons and 53% of the atoms' spin on one Pt, it has 4 Se at 2.50 Å, where Zn had 4 Se at 2.46 Å. At a charge of 0, with two unpaired electrons and 62% of the atoms' spin on one Pt, it has 4 Se at 2.49 to 2.56 Å, where Zn had 4 Se at 2.46 Å, and lies 0.3 Å off the site. At a charge of −1, with one unpaired electron and 69% of the atoms' spin on one Pt, it has 3 Se at 2.44 to 2.56 Å, where Zn had 4 Se at 2.46 Å (of which 1 Se is now 3.03 Å away), and lies 0.8 Å off the site. At a charge of −2, it has 2 Se at 2.43 to 2.47 Å, 1 Zn at 2.56 Å and 1 Mg at 2.83 Å, where Zn had 4 Se at 2.46 Å (of which 2 Se are now 3.03 Å away), and lies 1.1 Å off the site, and one Zn atom has moved 0.8 Å towards the defect's site.", "These energies put the crystal 14 meV per atom above its competing phases of other formulas, which is within the functional's error, so it is taken as level with them, which narrows the chemical potentials' range or fixes them.", "The atoms then move, by 7.9 amu^½ Å in mass-weighted distance, and give 0.69 eV to phonons, so the emission peaks at 0.96 eV. Of that relaxation, 0.11 eV is the correction for the cell's size, mostly for the ions' polarisation beyond it. The motion and its forces are only those within the cell. By the forces that set off that motion, the phonons' mean energy is 16 meV, and so the Huang–Rhys factor is 44. That makes the band 0.24 eV wide at half its height in the cold, and 0.45 eV at 300 K. The two states' parabolas cross 0.34 eV up, which is the classical barrier to capture without light. Any error in HSE06's gap passes into these energies. Stiff modes rule the phonons' mean energy, so the Huang–Rhys factor is a lower bound. This isn't the light of a transition within Pt's own d or f shells, which wasn't calculated. In our tests of an earlier version of this method in GaN, emission peaks were 0.15 to 0.9 eV too low, or 4 to 26% of its gap.", "Where Pt has a partly filled d or f shell, its levels are less sure, since r²SCAN misplaces such a shell. The spin isn't settled, since in the first supercell, with one unpaired electron the charge of +1 lies only about 0.06 eV higher than with three. That near the conduction-band bottom, and at so high a charge, (−1/−2) may not lie in the gap at all, given the error of the correction for the cell's size.", "With the Fermi level at the valence-band top, the formation energy is 2.67 eV at a charge of +4. By these runs that charge is never stable, and in a larger cell the defect may not keep it.", "The size correction reaches 1.9 eV in the first supercell, so the energy at a charge of +3 is less sure. HSE06 often makes so wide a gap too narrow, by a few tenths of an eV or, in the widest, by over 2 eV, so levels may lie further from one edge or both than is given, and one just inside the true gap may be missed. The edges' error also passes into the formation energies of charged states, and of those with a shallow or localised carrier.", "The chemical potentials rest on energies at 0 K in r²SCAN, by our DFT code, of the elements, the host and any competing phases, each relaxed within its symmetry and searched for lower magnetic states in small cells. Those phases were picked from lists of known and predicted crystals by earlier calculations and learned potentials' estimates, so one may have been missed. Unmeasured cells that seem to be only the host with a little of the guest weren't counted."], "on HSE06": ["Our DFT code then relaxed the perfect cell and ten of the defect's structures in HSE06, on the same lattice. The perfect cell's atoms hardly moved. The valence-band top and the gap of 2.64 eV are HSE06's by our DFT code for the crystal's own cell, whose atoms were relaxed likewise, but on a k-mesh and with its symmetry kept. That hardly changed the gap.", "At each structure's end our DFT code searched for a lower electronic state, with the net spin free. The atoms were held in that search, so it can miss a state that is lower only once they have moved. For the states that count it found none more than 0.03 eV lower.", "With r²SCAN, VASP also relaxed the states that are stable or nearly so in a larger supercell, of 96 atoms whose images lie 14.1 Å apart, and corrected them likewise. That changed their energies by −0.15 eV at +2, −0.08 eV at +1, +0.03 eV at 0, −0.05 eV at −1 and 0.00 eV at −2. HSE06 wasn't run in that cell, and its energies at those charges are given the same changes. A still larger cell might move a level by up to as much again, either way. Any other charge takes the change of the nearest one that was repeated.", "As the Fermi level rises through the gap, the defect's charge goes from +1 to 0, then −1, then −2. (+1/0) lies 0.69 eV above the valence-band top and 1.95 eV below the conduction-band bottom. (0/−1) lies 1.62 eV above the valence-band top and 1.02 eV below the conduction-band bottom. (−1/−2) lies 2.46 eV above the valence-band top and 0.18 eV below the conduction-band bottom.", "At a charge of +1, with three unpaired electrons and 44% of the atoms' spin on one Pt, it has 4 Se at 2.48 Å, where Zn had 4 Se at 2.46 Å. At a charge of 0, with two unpaired electrons and 52% of the atoms' spin on one Pt, it has 4 Se at 2.46 to 2.52 Å, where Zn had 4 Se at 2.46 Å, and lies 0.3 Å off the site. At a charge of −1, with one unpaired electron and 58% of the atoms' spin on one Pt, it has 3 Se at 2.41 to 2.53 Å, where Zn had 4 Se at 2.46 Å (of which 1 Se is now 3.02 Å away), and lies 0.8 Å off the site. At a charge of −2, it has 2 Se at 2.41 to 2.45 Å, 1 Zn at 2.56 Å and 1 Mg at 2.84 Å, where Zn had 4 Se at 2.46 Å (of which 2 Se are now 3.01 to 3.04 Å away), and lies 1.1 Å off the site, and one Zn atom has moved 0.8 Å towards the defect's site.", "The defect's own relaxation in HSE06 gained 0.06 eV at +4, 0.04 eV at +3, 0.03 eV at +2, 0.01 eV at +1, 0.01 eV at 0, 0.01 eV at −1 and 0.02 eV at −2.", "At a charge of −1 the defect can capture a hole from the valence-band top, which frees 1.62 eV. The atoms then move, by 8.0 amu^½ Å in mass-weighted distance, and give 0.77 eV to phonons, so the emission peaks at 0.85 eV. Of that relaxation, 0.11 eV is the correction for the cell's size, mostly for the ions' polarisation beyond it. The motion and its forces are only those within the cell. By the forces that set off that motion, the phonons' mean energy is 16 meV, and so the Huang–Rhys factor is 48. That makes the band 0.26 eV wide at half its height in the cold, and 0.48 eV at 300 K. The two states' parabolas cross 0.23 eV up, which is the classical barrier to capture without light. Any error in HSE06's gap passes into these energies. Stiff modes rule the phonons' mean energy, so the Huang–Rhys factor is a lower bound. This isn't the light of a transition within Pt's own d or f shells, which wasn't calculated. This hybrid's light, as it's calculated here, wasn't checked against measurement.", "Where Pt has a partly filled d or f shell, its levels are less sure, since its starting structures and spins come from semilocal functionals, and a hybrid too can misplace such a shell. That near the conduction-band bottom, and at so high a charge, (−1/−2) may not lie in the gap at all, given the error of the correction for the cell's size.", "HSE06 often makes so wide a gap too narrow, by a few tenths of an eV or, in the widest, by over 2 eV, so levels may lie further from one edge or both than is given, and one just inside the true gap may be missed.", "The search can miss holes that are trapped on separate anions, and the hybrid was given a further start for them only where its notes say so, on one choice of atoms. So a state with several holes may lie lower than any here, by some tenths of an eV or more, which would move or add levels on the valence band's side."], "on DD-RSH-CAM": ["Our DFT code then relaxed the perfect cell and eleven of the defect's structures in DD-RSH-CAM, on the same lattice. The perfect cell's atoms moved by up to 0.02 Å, which gained 0.03 eV, and the defect's structures were given the same moves beforehand. The valence-band top and the gap of 3.37 eV are DD-RSH-CAM's by our DFT code for the crystal's own cell, whose atoms were relaxed likewise, but on a k-mesh and with its symmetry kept. That widened the gap by 0.01 eV. DD-RSH-CAM's share of exact exchange falls from 100% at short range to 17% at long range, which is the inverse of the crystal's electronic permittivity, and is half way between at 0.4 Å.", "At each structure's end our DFT code searched for a lower electronic state, with the net spin free. The atoms were held in that search, so it can miss a state that is lower only once they have moved. For the states that count it found none more than 0.03 eV lower.", "At a charge of +2 the defect was also relaxed from the structure and spin that it has in HSE06, which gave no clearly lower state that it holds tightly.", "With r²SCAN, VASP also relaxed the states that are stable or nearly so in a larger supercell, of 96 atoms whose images lie 14.1 Å apart, and corrected them likewise. That changed their energies by −0.15 eV at +2, −0.08 eV at +1, +0.03 eV at 0, −0.05 eV at −1 and 0.00 eV at −2. DD-RSH-CAM wasn't run in that cell, and its energies at those charges are given the same changes. A still larger cell might move a level by up to as much again, either way. Any other charge takes the change of the nearest one that was repeated.", "That puts (+1/0) 1.82 eV, (0/−1) 0.99 eV and (−1/−2) 0.29 eV below HSE06's conduction-band bottom.", "At a charge of +1, with three unpaired electrons and 46% of the atoms' spin on one Pt, it has 4 Se at 2.47 Å, where Zn had 4 Se at 2.47 Å. At a charge of 0, with two unpaired electrons and 56% of the atoms' spin on one Pt, it has 4 Se at 2.46 to 2.51 Å, where Zn had 4 Se at 2.47 Å, and lies 0.3 Å off the site. At a charge of −1, with one unpaired electron and 63% of the atoms' spin on one Pt, it has 3 Se at 2.42 to 2.53 Å, where Zn had 4 Se at 2.47 Å (of which 1 Se is now 3.02 Å away), and lies 0.8 Å off the site. At a charge of −2, it has 2 Se at 2.40 to 2.44 Å, 1 Zn at 2.57 Å and 1 Mg at 2.83 Å, where Zn had 4 Se at 2.47 Å (of which 2 Se are now 3.01 to 3.06 Å away), and lies 1.1 Å off the site, and one Zn atom has moved 0.8 Å towards the defect's site.", "The defect's own relaxation in DD-RSH-CAM gained 0.11 eV at +4, 0.07 eV at +3, 0.04 eV at +2, 0.02 eV at +1, 0.02 eV at 0, 0.02 eV at −1 and 0.03 eV at −2.", "The atoms then move, by 8.0 amu^½ Å in mass-weighted distance, and give 0.81 eV to phonons, so the emission peaks at 1.20 eV. Of that relaxation, 0.12 eV is the correction for the cell's size, mostly for the ions' polarisation beyond it. The motion and its forces are only those within the cell. By the forces that set off that motion, the phonons' mean energy is 17 meV, and so the Huang–Rhys factor is 48. That makes the band 0.28 eV wide at half its height in the cold, and 0.49 eV at 300 K. The two states' parabolas cross 0.44 eV up, which is the classical barrier to capture without light. Any error in DD-RSH-CAM's gap passes into these energies. Stiff modes rule the phonons' mean energy, so the Huang–Rhys factor is a lower bound. This isn't the light of a transition within Pt's own d or f shells, which wasn't calculated. This hybrid's light, as it's calculated here, wasn't checked against measurement.", "Where Pt has a partly filled d or f shell, its levels are less sure, since its starting structures and spins come from semilocal functionals, and a hybrid too can misplace such a shell.", "The search can miss holes that are trapped on separate anions, and the hybrid was given a further start for them only where its notes say so, on one choice of atoms. So a state with several holes may lie lower than any here, by some tenths of an eV or more, which would move or add levels on the valence band's side."]}, "run_times": ["HSE06 single point, with a search for lower states, in our DFT code, 2 runs (48 atoms): 203 to 290 s each on 8 vCPUs (AMD EPYC, Intel Xeon).", "HSE06 relaxation, with a search for lower states, in our DFT code, 12 runs (48 atoms): 72 to 850 s each on 8 vCPUs (AMD EPYC, Intel Xeon).", "HSE06 band edges of the host in our DFT code, 2 runs (8 atoms): 8 to 10 s each on 16 vCPUs (AMD EPYC).", "HSE06 relaxation of the host's own cell in our DFT code (8 atoms): 14 s on 8 vCPUs (AMD EPYC).", "DD-RSH-CAM single point, with a search for lower states, in our DFT code, 2 runs (48 atoms): 267 to 581 s each on 8 vCPUs (AMD EPYC).", "DD-RSH-CAM relaxation, with a search for lower states, in our DFT code, 13 runs (48 atoms): 170 to 1,680 s each on 8 vCPUs (AMD EPYC, Intel Xeon).", "DD-RSH-CAM band edges of the host in our DFT code, 2 runs (8 atoms): 12 to 16 s each on 16 vCPUs (AMD EPYC).", "DD-RSH-CAM relaxation of the host's own cell in our DFT code (8 atoms): 32 s on 8 vCPUs (Intel Xeon).", "HSE06 single point of a reference in our DFT code, 2 runs (1 to 2 atoms): 9 to 24 s each on 8 vCPUs (AMD EPYC).", "r²SCAN single point, with a search for lower states, in our DFT code, 5 runs (48 atoms): 48 to 170 s each on 8 vCPUs (AMD EPYC, Intel Xeon).", "r²SCAN single point of a reference in our DFT code, 2 runs (1 to 2 atoms): 3 to 10 s each on 8 vCPUs (AMD EPYC).", "G₀W₀ of the host in our DFT code (8 atoms): 9 s on 16 vCPUs (AMD EPYC).", "G₀W₀ of a doped supercell in our DFT code (48 atoms): 269 s on 16 vCPUs (AMD EPYC)."]}